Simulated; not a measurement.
{"material": "WSSe on PtTeS", "family": "stacked monolayers of transition-metal dichalcogenides", "design": {"first": "PtTeS", "second": "WSSe"}, "what": "The band offsets of one monolayer on another. The barrier for an electron is the second sheet's conduction edge less the first's, and for a hole the first's valence edge less the second's. Where a sheet's two faces are of different elements, the one named last faces the other sheet. A polar sheet's free structure may be given either way up. No sheet's stability was tested. Structures are Cartesian, in Å.", "method": "Each free sheet is relaxed in r²SCAN+rVV10 within its structure type, after a rough relaxation in PBEsol. Its band edges against the vacuum are HSE06's, with r²SCAN's shift by spin–orbit coupling. A slightly strained common cell, relaxed in r²SCAN+rVV10, adds the dipole that joining makes. It stands for a twisted or incommensurate stack, on which the spacing and binding depend. The sheets' mixing of states and screening of each other are left out, as are excitons, and an alloy is one ordered cell. All is in VASP, without spin polarisation.", "check_against_measurements": {"summary": "Five measured barriers for electrons, all between dichalcogenides of Mo, W or Pt, were missed by 0.07 eV on average, and the difference between two that share a sheet by 0.13 eV, against 0.29 for predicting no change. Three are differences of excitons' energies that neglect their binding, so are probably too small (Baranowski 2017, Catanzaro 2023, Zhao 2024), one is converted from a valence offset (Li 2021, with Goryca 2019's gaps), and the only one from tunnelling spectra was missed by 0.26 eV (Zhang 2025). No polar sheet, no sheet of Zr, Hf or Pd, and no gap or binding energy was checked.", "properties": {"barrier for electrons": {"bar": "missed, with only five measured junctions and four independent changes, where it asks for six of each (their error in a change was 0.13 eV, against 0.29 for predicting none)", "least_change_taken_as_resolved": "0.3 eV"}}, "failed": {"barrier for holes": "an error in a change of 1.12 eV, against a bar of 0.35 and 1.07 for predicting no change, mostly through three doubtful measurements among nine"}}, "caution": "Some of these results are doubtful; see the notes after them.", "first": {"name": "PtTeS", "formula": "PtTeS", "structure_type": "octahedra, like CdI₂", "edges_against_the_facing_vacuum_eV": {"r2SCAN": {"valence": -6.576, "conduction": -5.498}, "HSE06": {"valence": -6.78, "conduction": -5.339}, "HSE06_with_spin_orbit_shift": {"valence": -6.597, "conduction": -5.367}}, "edges_in_this_cell's_zone": ["Γ", "K"], "gap_eV": 1.23, "least_direct_gap_eV": 1.786, "vacuum_rise_from_far_to_facing_side_eV": 1.621, "before_relaxing": {"symbols": ["S", "Pt", "Te"], "cell": [[3.4463, 0.0, 0.0], [-1.72315, 2.984583, 0.0], [0.0, 0.0, 17.243592]], "positions": [[-0.0, 1.989722, 7.0], [0.0, 0.0, 8.359818], [1.72315, 0.994861, 10.243592]]}, "relaxed": {"symbols": ["S", "Pt", "Te"], "cell": [[3.755893, 0.0, 0.0], [-1.877947, 3.252699, 0.0], [0.0, 0.0, 16.6527]], "positions": [[-0.0, 2.168466, 7.0], [-0.0, 0.0, 8.208981], [1.877947, 1.084233, 9.6527]]}}, "second": {"name": "WSSe", "formula": "WSeS", "structure_type": "trigonal prisms, like MoS₂", "edges_against_the_facing_vacuum_eV": {"r2SCAN": {"valence": -5.272, "conduction": -3.432}, "HSE06": {"valence": -5.459, "conduction": -3.272}, "HSE06_with_spin_orbit_shift": {"valence": -5.229, "conduction": -3.325}}, "edges_in_this_cell's_zone": ["K", "K"], "gap_eV": 1.904, "least_direct_gap_eV": 1.904, "vacuum_rise_from_far_to_facing_side_eV": -0.709, "before_relaxing": {"symbols": ["S", "W", "Se"], "cell": [[3.1702, 0.0, 0.0], [-1.5851, 2.745474, 0.0], [0.0, 0.0, 17.387262]], "positions": [[0.0, 1.830316, 7.0], [0.0, 0.0, 8.583144], [0.0, 1.830316, 10.387262]]}, "relaxed": {"symbols": ["S", "W", "Se"], "cell": [[3.237731, 0.0, 0.0], [-1.618866, 2.803957, 0.0], [0.0, 0.0, 17.230382]], "positions": [[-0.0, 1.869305, 7.0], [-0.0, 0.0, 8.529773], [-0.0, 1.869305, 10.230382]]}}, "alignment": "type II or III, which this method doesn't settle. In the free sheets the conduction edge of PtTeS is 0.14 eV below the valence edge of WSSe, and with the dipole it is 0.20 eV above", "barriers_from_first_into_second_eV": {"electron": 1.707, "hole": -1.034}, "stack": {"principal_strains": [[-0.0023, -0.0023], [0.0023, 0.0023]], "spacing_A": 3.324, "rigid_binding_meV_per_A2": 16.84, "rise_of_second_sheet_by_the_dipole_eV": -0.335, "before_relaxing": {"symbols": ["S", "Pt", "Te", "S", "Pt", "Te", "S", "Pt", "Te", "S", "W", "Se", "S", "W", "Se", "S", "W", "Se", "S", "W", "Se"], "cell": [[6.490447, 0.0, 0.0], [-3.245223, 5.620892, 0.0], [0.0, 0.0, 23.222082]], "positions": [[2.163483, 3.747261, 9.6527], [1e-06, 3.747261, 8.443719], [1.081742, 1.87363, 7.0], [2.163482, -0.0, 9.6527], [0.0, 0.0, 8.443719], [-2.163482, 3.74726, 7.0], [-1.081741, 1.87363, 9.6527], [3.245224, 1.873631, 8.443719], [4.326965, -1e-06, 7.0], [0.31, 2.04363, 16.222082], [-1.312611, 2.980446, 14.692309], [0.31, 2.04363, 12.9917], [3.555224, 2.04363, 16.222082], [1.932612, 2.980446, 14.692309], [3.555224, 2.04363, 12.9917], [-1.312611, 4.854076, 16.222082], [0.31, 0.17, 14.692309], [-1.312611, 4.854076, 12.9917], [1.932613, 4.854076, 16.222082], [3.555224, 0.17, 14.692309], [1.932613, 4.854076, 12.9917]]}, "relaxed": {"symbols": ["S", "Pt", "Te", "S", "Pt", "Te", "S", "Pt", "Te", "S", "W", "Se", "S", "W", "Se", "S", "W", "Se", "S", "W", "Se"], "cell": [[6.490447, 0.0, 0.0], [-3.245223, 5.620892, 0.0], [0.0, 0.0, 23.212508]], "positions": [[2.165726, 3.738454, 9.66285], [0.00069, 3.747042, 8.455055], [1.079491, 1.873569, 7.001515], [2.167732, 0.009744, 9.657437], [-0.000175, 0.000511, 8.456558], [4.328428, 3.750069, 7.0], [5.403098, 1.873801, 9.665716], [3.245096, 1.87413, 8.447926], [1.083027, 5.619003, 7.000394], [0.310339, 2.043665, 16.211556], [-1.312459, 2.976785, 14.685003], [0.315536, 2.044656, 12.983817], [3.554168, 2.043509, 16.210861], [1.933365, 2.981578, 14.683708], [3.553479, 2.043708, 12.980357], [-1.313341, 4.853029, 16.212508], [0.310103, 0.170571, 14.685629], [-1.314339, 4.846905, 12.99256], [1.931817, 4.854721, 16.211754], [3.554066, 0.170452, 14.685011], [1.931176, 4.859382, 12.987338]]}}, "notes_on_the_results": {"warnings": ["Whatever its alignment is said to be, the junction has next to no gap, by HSE06's or r²SCAN's edges or at the k-points of the strained stack. Electrons can then cross between the sheets, which the stack's coarse k-mesh counts badly, so the dipole, the barriers and the type of alignment are unreliable."]}, "run_times": ["r²SCAN+rVV10 relaxation of a free sheet in VASP, on 8×8 k-points (3 atoms): 341 s on 16 vCPUs (Intel Xeon).", "r²SCAN and HSE06 bands of a free sheet in VASP, on 12×12 k-points (3 atoms): 122 s on 16 vCPUs (AMD EPYC).", "r²SCAN bands of a free sheet with spin–orbit coupling in VASP, on 24×24 k-points (3 atoms): 206 s on 16 vCPUs (Intel Xeon).", "r²SCAN+rVV10 relaxation of a free sheet in VASP, on 10×10 k-points (3 atoms): 328 s on 16 vCPUs (Intel Xeon).", "r²SCAN and HSE06 bands of a free sheet in VASP, on 18×18 k-points (3 atoms): 591 s on 16 vCPUs (AMD EPYC).", "r²SCAN bands of a free sheet with spin–orbit coupling in VASP, on 36×36 k-points (3 atoms): 524 s on 16 vCPUs (AMD EPYC).", "r²SCAN+rVV10 search for the stack's spacing in VASP, on 4×4 k-points (21 atoms): 213 s on 16 vCPUs (AMD EPYC).", "r²SCAN+rVV10 relaxation of the stack in VASP, on 4×4 k-points (21 atoms): 627 s on 16 vCPUs (Intel Xeon).", "r²SCAN+rVV10 energy and dipole of the stack in VASP, on 4×4 k-points (21 atoms): 206 s on 16 vCPUs (AMD EPYC).", "r²SCAN+rVV10 energy and dipole of the stack's lower sheet in VASP, on 4×4 k-points (9 atoms): 107 s on 16 vCPUs (Intel Xeon).", "r²SCAN+rVV10 energy and dipole of the stack's upper sheet in VASP, on 4×4 k-points (12 atoms): 125 s on 16 vCPUs (AMD EPYC)."]}